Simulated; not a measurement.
{"formula": "Cs3HICl", "space_group": "P2_1/m", "property": "relaxed structure and formation energy", "method": {"name": "r²SCAN+rVV10", "program": "dft"}, "notes": ["A learned potential took the relaxation's first steps, and DFT finished it. No distortion of lower symmetry was looked for, except any that an order of spins or orbitals brings, so the crystal may be unstable against one.", "The values with spin–orbit coupling rest on a further run, with no atom moved. All the others leave it out.", "The hull is built from a list of measured and predicted phases of these elements, in the same method. Most of those were relaxed by a learned potential and then loosely by DFT, which in a few left the potential's cell as it was.", "A label such as Cs1 counts that element's sites, in the structure's order.", "The formation energy is relative to bcc Cs, H₂ molecules, solid I₂ and Cl₂ molecules.", "Our list of phases has no other structure of this formula, so none was compared.", "The gap in r²SCAN+rVV10 is typically 20 to 30% too narrow, by our tests."], "caution": "Some of these results are doubtful; see the notes after them.", "structure": {"cell": {"a": 8.434, "b": 5.433, "c": 10.903, "beta": 102.95}, "sites": [["Cs", "2e", 0.0465, 0.25, 0.1849], ["Cs", "2e", 0.5129, 0.25, 0.1429], ["Cs", "2e", 0.6954, 0.25, 0.5551], ["H", "2e", 0.377, 0.25, 0.3594], ["I", "2e", 0.1937, 0.25, 0.6867], ["Cl", "2e", 0.7504, 0.25, 0.9103]], "relaxed_in": "r²SCAN+rVV10", "before_relaxation": {"source": "a calculated one from the Alexandria database", "space_group": "P2_1/m", "cell": {"a": 9.589, "b": 5.444, "c": 11.346, "beta": 109.75}, "sites": [["Cs", "2e", 0.0012, 0.25, 0.1937], ["Cs", "2e", 0.4142, 0.25, 0.1355], ["Cs", "2e", 0.6846, 0.25, 0.5342], ["H", "2e", 0.3534, 0.25, 0.3722], ["I", "2e", 0.2621, 0.25, 0.7404], ["Cl", "2e", 0.815, 0.25, 0.8795]]}}, "values": {"formation_energy_eV_per_atom": -1.438, "energy_above_hull_meV_per_atom": 43, "cohesive_energy_eV_per_atom": 2.68, "band_gap_eV": 3.23, "gap_is_direct": false, "least_direct_gap_eV": 3.5, "density_g_per_cm3": 3.83, "volume_Å3_per_atom": 40.57, "magnetic_order": "none", "formation_energy_with_spin_orbit_eV_per_atom": -1.434, "band_gap_with_spin_orbit_eV": 3.23, "least_direct_gap_with_spin_orbit_eV": 3.5, "dimensions_of_bonding": 3, "is_polar": false, "nearest_neighbours_Å": {"Cs–H": 2.85, "Cs–Cl": 3.44, "Cs–I": 3.84}, "neighbours": {"Cs1": "1 H at 3.00 Å, 3 Cl (1 at 3.44 and 2 at 3.49 Å) and 2 I at 3.84 Å [CsHCl₃I₂ octahedron, angles 75 to 105°]", "Cs2": "1 H at 2.85 Å, 3 Cl (2 at 3.47 and 1 at 3.57 Å) and 2 I at 3.86 Å [CsHCl₃I₂ octahedron, angles 77 to 109°]", "Cs3": "3 H (2 at 2.98 and 1 at 3.03 Å), 1 Cl at 3.80 Å and 3 I (2 at 4.04 and 1 at 4.13 Å) [1 more I at 4.76 Å]", "H": "5 Cs at 2.85 to 3.03 Å", "I": "7 Cs at 3.84 to 4.13 Å", "Cl": "7 Cs at 3.44 to 3.80 Å"}, "lowest_mixture_of_other_formulas": [{"formula": "CsCl", "space_group": "Pm-3m", "share_of_atoms": 0.333, "formation_energy_eV_per_atom": -2.341, "structure_is_from": "the Materials Project"}, {"formula": "CsH", "space_group": "Pm-3m", "share_of_atoms": 0.333, "formation_energy_eV_per_atom": -0.3, "structure_is_from": "the Materials Project"}, {"formula": "CsI", "space_group": "Pm-3m", "share_of_atoms": 0.333, "formation_energy_eV_per_atom": -1.802, "structure_is_from": "the Materials Project"}], "energy_above_that_mixture_meV_per_atom": 43}, "notes_on_the_results": {"notes": ["The crystal's relaxation moved far from the starting structure.", "The CsH in the mixture lies 7 meV per atom below a measured form, which is in space group Fm-3m (COD 9008622).", "No moments survive from a start with parallel spins.", "The band gap is indirect, from the zone-boundary point k = (0, 0.5, 0.5) to Γ. The least direct gap lies at Γ. Here k is in the reciprocal axes of the conventional cell."], "on_the_method": {"known_error": "On compounds with a large volume per atom in our tests, it missed measured formation enthalpies by 0.06 eV per atom and volumes by 1.7% on average. Its competing phases and elements may have used any of our builds. Put on one zero, their energies agreed within 0.13 meV per atom in nine of ten, but about one magnetic run in fifty ended in another state."}}, "run_times": {"relaxation_and_ground_state": ["The learned potential PET-MAD, first guess at the structure, which DFT may not use (12 atoms): 10 s on 4 vCPUs (Intel Xeon).", "r²SCAN+rVV10 single point, 2 runs (12 atoms): 14 s (18 k-points) and 30 s (24 k-points, spin-polarised) on 4 vCPUs (Intel Xeon).", "r²SCAN+rVV10 relaxation, 3 runs (12 atoms): from 4 s (24 k-points, 2 steps) to 10 s (80 k-points, 2 steps) on 16 vCPUs, summing to 23 s.", "r²SCAN+rVV10 single point with band energies, 2 runs (12 atoms, 24 k-points): 4 s (bands at 20 k-points) and 13 s (bands at 60 k-points) on 16 vCPUs.", "r²SCAN+rVV10+SOC single point with band energies (12 atoms, 18 k-points, bands at 11 k-points): 19 s on 16 vCPUs (Intel Xeon).", "Together these used 19 vCPU-minutes."]}}